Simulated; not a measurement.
{"formula": "Hg4SeS3", "space_group": "Pmn2_1", "property": "surface energy and work function", "of": {"face": "(0 1 0)", "termination": "Hg2S2, with Hg2SeS at 1.22 Å beneath it as cut"}, "method": {"name": "r²SCAN+rVV10 on a slab", "program": "dft", "known_error": "In our r²SCAN tests, work functions were 0.2 eV too low on average and up to 0.7 (37 faces of 16 crystals), and five elements' mean surface energies within 21% of measurement; compounds' are untested."}, "notes": ["The surface stress is rough: in our test on one face of a metal, it went from 0.8 to 1.9 N/m with the mesh and the thickness.", "The cut breaks 6.9 Hg–S (2.55 Å) bonds per nm², for the two new faces together.", "The slab is bare and stoichiometric. A learned potential (PET-OMat) chose its cut and starting positions, from which r²SCAN+rVV10 relaxed it, with its middle held. A reconstruction may have been missed, and no other thickness was tried.", "The values leave out spin–orbit coupling."], "caution": "Some of these results are doubtful; see the notes after them.", "values": {"surface_energy_J_per_m2": 0.32, "work_function_eV": null, "tensile_surface_stress_averaged_over_directions_N_per_m": 0.0, "outer_atoms_move_out_from_slab_middle_A": {"S": 0.16, "Hg": -0.62}}, "structure": {"cell": {"a": 8.417, "b": 7.297, "c": 6.884}, "sites": [["Hg", "2a", 0, 0.1611, 0], ["Hg", "2a", 0, 0.8212, 0.4847], ["Hg", "4b", 0.2442, 0.6625, 0.9818], ["Se", "2a", 0, 0.1648, 0.6124], ["S", "2a", 0, 0.8288, 0.1124], ["S", "4b", 0.2486, 0.3342, 0.1105]], "relaxed_in": "r²SCAN+rVV10", "starting_structure": "a calculated one from the Alexandria database", "slab": {"atoms": 32, "thickness_A": 14.6, "surface_cell": {"a": 6.88, "b": 8.42, "gamma": 90.0}}}, "ground_state": {"method": "r²SCAN+rVV10", "program": "dft", "energy_above_hull_meV_per_atom": 42, "magnetic_order": "none"}, "notes_on_the_results": {"notes": ["The crystal has next to no gap, but the slab has one of 0.45 eV, and its Fermi level is taken at the middle of that. So its levels are unreliable, and aren't given as values.", "The atoms of so soft a crystal can stay where the learned potential left them, with forces under the limit, so the outer atoms' moves are unsure.", "Another cut of this face gives 0.31 J/m².", "The remaining notes are on the crystal's structure and ground state.", "The ground state's bands, in r²SCAN+rVV10, touch or overlap only slightly, and that functional can close a real gap."]}, "run_times": {"this_property": ["The learned potential PET-OMat, first guess at the structure, which DFT may not use (16 atoms): 10 s on 4 vCPUs (AMD EPYC).", "The learned potential PET-OMat, screening and relaxations of candidate slabs, 3 runs (at most 112 atoms): from 37 s (1 face) to 6.0 min (13 faces) on 16 vCPUs, summing to 7.3 min.", "r²SCAN+rVV10 relaxation in a fixed cell, 2 runs (32 atoms, 24 k-points, cell with vacuum): 5.8 min (15 steps) and 7.2 min (7 steps) on 16 vCPUs (AMD EPYC).", "r²SCAN+rVV10 single point, 4 runs: from 5.2 min to 21 min (both of those: 32 atoms, 40 k-points, cell with vacuum) on 4 vCPUs, summing to 43 min.", "r²SCAN+rVV10 single point (16 atoms, 504 k-points): 55 s on 16 vCPUs (AMD EPYC).", "r²SCAN+rVV10 relaxation in a fixed cell, 3 runs (32 atoms, 30 k-points, cell with vacuum): from 69 s (6 steps) to 2.3 min (7 steps) on 16 vCPUs (AMD EPYC), summing to 4.6 min.", "r²SCAN+rVV10 single point, 3 runs (32 atoms, cell with vacuum): from 63 s (56 k-points) to 1.8 min (64 k-points) on 16 vCPUs (AMD EPYC), summing to 4.1 min.", "r²SCAN+rVV10 single point with band energies, 3 runs (32 atoms, cell with vacuum): from 74 s (56 k-points, bands at 16 k-points) to 2.4 min (64 k-points, bands at 20 k-points) on 16 vCPUs (AMD EPYC), summing to 5.0 min.", "Together these used 12 vCPU-hours.", "These runs were for 5 cuts of its faces together."]}}